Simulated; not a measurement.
{"formula": "TaRu3", "space_group": "P-6m2", "property": "orbital make-up of the electronic states", "method": {"name": "r²SCAN, with Löwdin's projections of the states", "program": "our DFT code", "known_error": "In our tests on 61 crystals, our DFT code and VASP agreed within 0.05 eV on a centre and 1 point on a share nine times in ten, but another choice of orbitals often changes a share by 10 to 60% of itself, and typically moves a centre by 0.1 eV, or by 0.3 for an early metal's d and 0.7 for a metal's p."}, "notes": ["Our DFT code projects the states on free atoms' orbitals, made orthogonal by Löwdin's method, and our own script averages over energy, so counts and shares are approximate.", "A shell's centre is the mean energy of the middle 80% of its filled states, over all its element's atoms, and its marks are the means around their 10% and 90% points. Its count includes its share of the bonds, so a formally empty shell has one too.", "Energies are from the Fermi level, and states are counted down to −12 eV, or −17 for Ta 5d. A shell may have gaps between its marks, so its centre is a mean and needn't be a level. Weight in a distant band can pull a mark far out, and the centre too.", "Densities of states are of both spins, and are converged to about 5%, except beside narrow peaks and in dips. Those at the Fermi level are averaged over about 0.1 eV, so beside a steep edge they take in its tail.", "The rest of the states lies in shells that aren't named, such as most elements' outer s, or in no orbital, as between the atoms. Most metals' empty p shells aren't projected on, so their neighbours' counts and shares take in part of that weight.", "These states are calculated without spin–orbit coupling, which would split Ta 5d."], "caution": "The crystal's structure or ground state is in some doubt; see the notes after the results.", "values": {"filled_shells": {"Ta 5d": {"electrons_per_atom": 4.0, "centre_eV": -2.55, "lower_mark_eV": -5.0, "upper_mark_eV": -0.5}, "Ru 4d": {"electrons_per_atom": 7.2, "centre_eV": -3.08, "lower_mark_eV": -5.4, "upper_mark_eV": -0.9}}, "states_at_the_fermi_level_per_eV_per_atom": 0.95, "mean_states_per_eV_per_atom_in_ranges_from_the_fermi_level": {"−1.5 to 0 eV": 1.03, "−0.3 to 0 eV": 0.75, "0 to 0.3 eV": 1.23, "0 to 1.5 eV": 1.01}, "shares_at_the_fermi_level_percent": {"Ru 4d": 70, "Ta 5d": 22, "the rest": 8}, "states_at_the_fermi_level_per_eV_per_atom_of_its_element": {"Ta 5d": 0.84, "Ru 4d": 0.89}}, "structure": {"cell": {"a": 2.754, "c": 8.909}, "sites": [["Ta", "1a", 0, 0, 0], ["Ru", "1b", 0, 0, 0.5], ["Ru", "2h", "1/3", "2/3", 0.2661]], "relaxed_in": "r²SCAN", "starting_structure": "an ordered model of a disordered alloy, made by putting other elements into a structure from the Materials Project or the Crystallography Open Database and relaxing it with the learned potential PET-OMat"}, "ground_state": {"method": "r²SCAN", "program": "our DFT code", "energy_above_hull_meV_per_atom": 311, "magnetic_order": "none"}, "notes_on_the_results": {"notes": ["Within 1.5 eV of the Fermi level the density of states, per eV and atom and averaged over about 0.1 eV, is highest (1.59) at the lower end of that range. Within 1.5 eV of the Fermi level it is lowest (0.72) at −0.15 eV.", "The remaining notes are on the crystal's structure and ground state.", "Another structure of this formula, one from the Materials Project in space group Pm-3m, lies 246 meV per atom below the crystal."]}, "run_times": {"this_property": ["Our DFT code, r²SCAN single point with density of states (4 atoms, 900 k-points, 5,832-point k-mesh for the density of states): 23 s on 4 vCPUs (AMD EPYC)."]}}